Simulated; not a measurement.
{"property": "hyperfine couplings of a paramagnetic defect, as ESR and ENDOR would see them", "host": "polar orthorhombic HfO₂", "formula": "HfO2", "defect": "Si on a site of Hf next to an interstitial O", "symbol": "Si_Hf–O_i", "charge": -1, "spin_S": "1/2", "method": "Every coupling is calculated by DFT, and not measured, in the plane-wave PAW program VASP 6.6.1 (a patched build), with the tensors as in Szász, Hornos, Marsman and Gali (Phys. Rev. B 88, 075202). Each is under its method's name: the screened hybrid HSE06; DD-PBE0, an unscreened hybrid with a share of 1/ε∞ = 0.212 of exact exchange (with ε∞ from r²SCAN in our DFT code); the meta-GGA r²SCAN; or the GGA PBEsol. With less exact exchange a trapped carrier tends to spread further. The cell has 144 sites, on r²SCAN's lattice from our DFT code, with the Γ point alone, a cutoff of 400 eV and the PAW files Hf_sv, O and Si_GW. The starting structure and the spin came from an earlier search over sites, shapes and spins, in r²SCAN and HSE06 in our DFT code. HSE06 relaxed it at that spin, aiming at forces under 0.05 eV/Å. Each method was then made self-consistent at that one structure and spin, from HSE06's orbitals. The contact term includes VASP's perturbative term for the core's polarisation at O, which VASP finds with a GGA's potential in every method. It leaves out the frozen core's polarisation at Hf and Si. No quadrupole coupling is given for Hf, as the field gradient there depends too much on the PAW file or on spin–orbit coupling. The calculation is scalar-relativistic, with no spin–orbit coupling, and so has no g shift and no orbital term. It has no vibrations either. Nuclear spins, moments and abundances are from EasySpin's table, after Stone (IAEA INDC(NDS)-0658 and 0650).", "lab_check": "For nuclei other than transition-metal guests' own, the method passed its check against 73 measured couplings of 45 centres: HSE06's median error in a coupling's size was 7%, with 65 within 30%. DD-PBE0's was 7%, r²SCAN's 10% and PBEsol's 19%. HSE06's median error in 16 measured quadrupole couplings' sizes was 8%, and 58 of 71 centres had the point group of their source's model. Signs weren't checked, and many of the measured values were read from abstracts or from others' tables. Another 8 measured centres have no finished calculation.", "known_error": "In tests in HSE06 on a few centres, the largest coupling of the atom with the most spin changed by up to 7% in a cell twice as large (5 centres, in SiC, AlN, Si₃N₄ and HfO₂), by up to 3% with a higher cutoff and finer grids (9 centres), and by under 1% when relaxed further (10). In the first two of those tests, weaker couplings changed by up to 11% and 6%. All of those were at the Γ point. For five more centres in smaller cells of InGaZnO₄, In₂O₃ and ZnO, three of them at a mean-value point, the higher cutoff and finer grids changed none by over 4%. In narrower gaps the spin reaches further, and the errors are larger: for Se⁺ in Si, in PBEsol, 512 sites on a mesh changed the nearest Si's coupling by about 20%, and a weaker one by over a factor of two. Each PAW file was tested on a few small radicals or free ions, against all-electron X2C in PySCF in the same functional, with the coupling's operator by our own code. Each isotope below has VASP's error in a for the worst test with s-like spin, and for the worst with pure p or d spin, whose a comes from polarisation alone, where there was such a test. Those errors are percentages of the all-electron HSE06 value, and a positive one lies on the side away from zero. With p or d spin, much of r²SCAN's and PBEsol's difference from HSE06 in a is this error in the core's treatment, so b and the atoms' spins compare the functionals more fairly. The field gradients weren't tested in that way. Quadrupole couplings of B, Zn, Ga, Ge and In may be somewhat off. Searching 61 defects again, with three times the random moves, found a lower state at 7 of their 183 stable charges (4%).", "definitions": "Couplings are for H = S·A·I, with the state's whole spin S, and include the sign of the isotope's magnetic moment. The isotropic part a is the contact term. The axial part b is half of the dipolar principal value of largest size, so an axial tensor has a + 2b along its axis and a − b across it. At g = 2, 28.0 MHz splits a line by 1 mT. Vzz is the electric field gradient's principal value of largest size, and η is |Vxx − Vyy|/|Vzz|. In the methods other than HSE06, b and Vzz are from the principal values whose axes lie nearest to HSE06's. An atom's spin is the net spin, in electrons, of all the space that is nearer to it than to any other atom, so a vacancy's is shared among its neighbours. The parts by angular momentum are those within its PAW sphere, which misses much of a diffuse orbital and can take in some of a neighbour's. Places are in Å from the defect's middle. They and the axes are in the Cartesian frame of the primitive cell below. A small v is a vacancy.", "notes": ["In the search this charge was never the lowest, at any Fermi level in the gap, so it would be seen only out of equilibrium, as after light or irradiation.", "In the search for starts this host's cell held electrons even around isovalent Zr, so a weakly held electron may be partly the host's own."], "structure_in_HSE06": {"in_words": "One O lies between the sites, with 1 Si at 1.76 Å, 4 O at 1.98 to 2.48 Å and 2 Hf at 2.13 to 2.26 Å. One Si lies 0.35 Å from a 7-fold site of Hf, with 6 O at 1.75 to 2.00 Å. Those two atoms are 1.76 Å apart.", "atoms_as_element_x_y_z_spin": ["O -0.03 0.40 -0.78 0.48", "Si 0.03 -0.40 0.78 0.00", "O -0.33 -1.16 2.32 0.00", "O 0.95 -1.72 0.04 0.03", "O -1.56 -1.11 0.07 0.00", "O 1.40 0.64 1.57 0.00", "O -1.38 1.82 -1.00 0.46", "O -1.06 1.05 1.62 0.00", "Hf 0.55 2.12 -1.88 -0.01", "Hf -1.97 -0.12 -1.82 -0.01", "O 2.19 1.21 -0.98 0.01", "O -0.44 -1.28 -2.80 0.00", "O -1.05 1.12 -3.30 0.00"]}, "spin_on_all_atoms_by_element": {"HSE06": {"Hf": -0.02, "O": 1.02, "Si": 0.0}, "DD-PBE0": {"Hf": -0.02, "O": 1.02, "Si": 0.0}, "r²SCAN": {"Hf": -0.02, "O": 1.02, "Si": 0.0}, "PBEsol": {"Hf": -0.01, "O": 1.01, "Si": 0.0}}, "isotopes": {"¹⁷O": {"I": "5/2", "γ/2π_MHz/T": -5.774, "Q_barn": -0.0256, "natural_abundance_percent": 0.038, "tests_on_radicals": {"with s-like spin": {"all_electron_a_in_HSE06_MHz": -275, "VASP's_error_percent": {"HSE06": 3, "r²SCAN": 15, "PBEsol": 6}}, "with pure p spin": {"all_electron_a_in_HSE06_MHz": -58.8, "VASP's_error_percent": {"HSE06": 5, "r²SCAN": 69, "PBEsol": 19}}, "VASP's_error_in_b_in_HSE06_percent": 2}}, "²⁹Si": {"I": "1/2", "γ/2π_MHz/T": -8.465, "natural_abundance_percent": 4.6832, "tests_on_radicals": {"with s-like spin": {"all_electron_a_in_HSE06_MHz": -416, "VASP's_error_percent": {"HSE06": 1, "r²SCAN": -5, "PBEsol": 2}}, "with pure p spin": {"all_electron_a_in_HSE06_MHz": -145, "VASP's_error_percent": {"HSE06": 3, "r²SCAN": -15, "PBEsol": 8}}, "VASP's_error_in_b_in_HSE06_percent": -1}}, "¹⁷⁷Hf": {"I": "7/2", "γ/2π_MHz/T": 1.728, "Q_barn": 3.37, "natural_abundance_percent": 18.6, "tests_on_radicals": {"with pure d spin": "none", "with s-like spin": {"all_electron_a_in_HSE06_MHz": 511, "VASP's_error_percent": {"HSE06": 10, "r²SCAN": 10, "PBEsol": 12}}, "VASP's_error_in_b_in_HSE06_percent": -7}}}, "about_the_shells": "No symmetry was imposed on the runs. The approximate point group has those of the crystal's operations that keep the nearby atoms within 0.07 Å (0.2 Å in a flexible network, if its bonds match), and the main spins and their couplings within 15%, in HSE06 or on a mesh if one was run. Spins and tensors are averaged over it, since the supercell and its k-point often have less symmetry than the defect. Where they split like nuclei by more than that, the group found is too low. A shell is the nuclei of one element that lie about as far from the defect's middle and whose principal values match within about 5% of the largest, by symmetry or by chance. Its values are their mean, and its place, neighbours and axis are those of one of them. Only the defect's own atoms, those with the most spin and the most strongly coupled are given, and none that lies nearly as close to the defect's image in the next cell. The values are for one frozen structure, whose spin can be gathered on fewer atoms than ESR finds. A real centre that hops or tunnels between like distortions shows their average, and one on another of the host's sites may differ.", "approximate_point_group": "C1", "shells": [{"nucleus": "¹⁷O", "count": 1, "role": "the defect's own and the one with the most spin in HSE06", "place_Å": "-0.03 0.40 -0.78", "neighbours": "1 Si at 1.76 Å, 1 O at 1.98 Å and 2 Hf at 2.13 to 2.26 Å", "spin_on_each_atom": {"HSE06": 0.482, "DD-PBE0": 0.478, "r²SCAN": 0.468, "PBEsol": 0.441}, "spin_in_its_sphere_in_HSE06": {"s": 0.012, "p": 0.422}, "isotropic_a_MHz": {"HSE06": -72.5, "DD-PBE0": -68.0, "r²SCAN": -92.5, "PBEsol": -45.9}, "core's_part_of_a_in_HSE06_MHz": 70.5, "axial_b_MHz": {"HSE06": -82.3, "DD-PBE0": -81.5, "r²SCAN": -79.8, "PBEsol": -73.1}, "principal_values_in_HSE06_MHz": [-237, 10.5, 9.03], "axis_of_b_in_HSE06": "0.74 -0.66 -0.13", "quadrupole_coupling_eQVzz/h_MHz": {"HSE06": -5.67, "DD-PBE0": -5.58, "r²SCAN": -5.28, "PBEsol": -4.7}, "η_in_HSE06": 0.93}, {"nucleus": "²⁹Si", "count": 1, "role": "the defect's own", "place_Å": "0.03 -0.40 0.78", "from_the_nearest_atom_with_the_most_spin_Å": 1.76, "neighbours": "6 O at 1.75 to 2.00 Å", "spin_on_each_atom": {"HSE06": -0.002, "DD-PBE0": -0.002, "r²SCAN": -0.003, "PBEsol": 0.0}, "spin_in_its_sphere_in_HSE06": {"s": -0.002, "p": -0.003, "d": 0.001}, "isotropic_a_MHz": {"HSE06": 18.6, "DD-PBE0": 17.9, "r²SCAN": 19.3, "PBEsol": 15.6}, "axial_b_MHz": {"HSE06": -0.89, "DD-PBE0": -0.9, "r²SCAN": -0.77, "PBEsol": -0.88}, "principal_values_in_HSE06_MHz": [19.6, 19.3, 16.8], "axis_of_b_in_HSE06": "-0.04 -0.27 0.96"}, {"nucleus": "¹⁷O", "count": 1, "place_Å": "-1.38 1.82 -1.00", "from_the_nearest_atom_with_the_most_spin_Å": 1.98, "neighbours": "1 O at 1.98 Å and 3 Hf at 2.03 to 2.19 Å", "spin_on_each_atom": {"HSE06": 0.464, "DD-PBE0": 0.459, "r²SCAN": 0.447, "PBEsol": 0.421}, "spin_in_its_sphere_in_HSE06": {"s": 0.011, "p": 0.399}, "isotropic_a_MHz": {"HSE06": -64.8, "DD-PBE0": -60.8, "r²SCAN": -84.6, "PBEsol": -41.4}, "core's_part_of_a_in_HSE06_MHz": 66.2, "axial_b_MHz": {"HSE06": -77.0, "DD-PBE0": -76.2, "r²SCAN": -74.2, "PBEsol": -67.6}, "principal_values_in_HSE06_MHz": [-219, 12.5, 11.9], "axis_of_b_in_HSE06": "-0.62 0.72 -0.31", "quadrupole_coupling_eQVzz/h_MHz": {"HSE06": -6.54, "DD-PBE0": -6.48, "r²SCAN": -6.18, "PBEsol": -5.66}, "η_in_HSE06": 0.29}, {"nucleus": "¹⁷O", "count": 1, "place_Å": "0.95 -1.72 0.04", "from_the_nearest_atom_with_the_most_spin_Å": 2.48, "neighbours": "1 Si at 1.77 Å and 2 Hf at 2.15 to 2.34 Å", "spin_on_each_atom": {"HSE06": 0.033, "DD-PBE0": 0.034, "r²SCAN": 0.041, "PBEsol": 0.048}, "spin_in_its_sphere_in_HSE06": {"s": 0.002, "p": 0.028}, "isotropic_a_MHz": {"HSE06": -11.8, "DD-PBE0": -11.6, "r²SCAN": -14.3, "PBEsol": -10.9}, "core's_part_of_a_in_HSE06_MHz": 4.68, "axial_b_MHz": {"HSE06": -5.86, "DD-PBE0": -6.02, "r²SCAN": -7.01, "PBEsol": -7.68}, "principal_values_in_HSE06_MHz": [-23.6, -5.98, -5.96], "axis_of_b_in_HSE06": "-0.15 0.86 -0.48", "quadrupole_coupling_eQVzz/h_MHz": {"HSE06": -4.28, "DD-PBE0": -4.24, "r²SCAN": -4.03, "PBEsol": -3.85}, "η_in_HSE06": 0.71}, {"nucleus": "¹⁷⁷Hf", "count": 1, "place_Å": "0.55 2.12 -1.88", "from_the_nearest_atom_with_the_most_spin_Å": 2.13, "neighbours": "8 O at 2.08 to 2.36 Å", "spin_on_each_atom": {"HSE06": -0.012, "DD-PBE0": -0.011, "r²SCAN": -0.011, "PBEsol": -0.009}, "spin_in_its_sphere_in_HSE06": {"s": -0.001, "p": -0.001, "d": -0.012}, "isotropic_a_MHz": {"HSE06": -18.9, "DD-PBE0": -18.2, "r²SCAN": -18.1, "PBEsol": -15.3}, "axial_b_MHz": {"HSE06": -0.63, "DD-PBE0": -0.6, "r²SCAN": -0.63, "PBEsol": -0.5}, "principal_values_in_HSE06_MHz": [-20.2, -18.8, -17.8], "axis_of_b_in_HSE06": "0.61 0.51 -0.61"}, {"nucleus": "¹⁷⁷Hf", "count": 1, "place_Å": "-1.97 -0.12 -1.82", "from_the_nearest_atom_with_the_most_spin_Å": 2.26, "neighbours": "8 O at 2.12 to 2.44 Å", "spin_on_each_atom": {"HSE06": -0.011, "DD-PBE0": -0.01, "r²SCAN": -0.009, "PBEsol": -0.007}, "spin_in_its_sphere_in_HSE06": {"p": -0.001, "d": -0.01}, "isotropic_a_MHz": {"HSE06": -17.9, "DD-PBE0": -17.0, "r²SCAN": -16.0, "PBEsol": -13.4}, "axial_b_MHz": {"HSE06": -0.92, "DD-PBE0": -0.88, "r²SCAN": -0.85, "PBEsol": -0.64}, "principal_values_in_HSE06_MHz": [-19.7, -17.2, -16.7], "axis_of_b_in_HSE06": "0.65 0.59 0.47"}, {"nucleus": "¹⁷⁷Hf", "count": 1, "place_Å": "-2.57 2.24 0.59", "from_the_nearest_atom_with_the_most_spin_Å": 3.42, "neighbours": "7 O at 2.03 to 2.21 Å", "spin_on_each_atom": {"HSE06": 0.003, "DD-PBE0": 0.004, "r²SCAN": 0.004, "PBEsol": 0.008}, "spin_in_its_sphere_in_HSE06": {"d": 0.002}, "isotropic_a_MHz": {"HSE06": -9.01, "DD-PBE0": -8.71, "r²SCAN": -10.2, "PBEsol": -8.41}, "axial_b_MHz": {"HSE06": 1.3, "DD-PBE0": 1.32, "r²SCAN": 1.29, "PBEsol": 1.47}, "principal_values_in_HSE06_MHz": [-10.7, -9.94, -6.42], "axis_of_b_in_HSE06": "0.16 -0.24 0.96"}, {"nucleus": "¹⁷O", "count": 1, "place_Å": "-3.03 3.21 -2.73", "from_the_nearest_atom_with_the_most_spin_Å": 4.55, "neighbours": "3 Hf at 2.03 to 2.14 Å", "spin_on_each_atom": {"HSE06": 0.016, "DD-PBE0": 0.017, "r²SCAN": 0.02, "PBEsol": 0.025}, "spin_in_its_sphere_in_HSE06": {"s": 0.001, "p": 0.014}, "isotropic_a_MHz": {"HSE06": -4.43, "DD-PBE0": -4.35, "r²SCAN": -5.79, "PBEsol": -3.91}, "core's_part_of_a_in_HSE06_MHz": 2.37, "axial_b_MHz": {"HSE06": -3.05, "DD-PBE0": -3.15, "r²SCAN": -3.7, "PBEsol": -4.15}, "principal_values_in_HSE06_MHz": [-10.5, -1.4, -1.36], "axis_of_b_in_HSE06": "0.54 -0.52 0.66", "quadrupole_coupling_eQVzz/h_MHz": {"HSE06": 1.84, "DD-PBE0": 1.79, "r²SCAN": 1.64, "PBEsol": 1.42}, "η_in_HSE06": 0.53}], "agreement_between_methods": {"about": "Each is against HSE06. The overlap is 1 − Σ|s − s′|/Σ(|s| + |s′|) over all atoms, and is 1 where their spins are the same. The counts and the mean are over the shells above that have a principal value of 5 MHz or more in HSE06, and the mean is of the changes' sizes, in the principal value whose axis lies nearest to that of HSE06's largest. DD-PBE0 has nearly HSE06's share of exact exchange in this host, so their agreement is little test.", "DD-PBE0": {"overlap_of_the_atoms'_spins": 0.99, "shells_with_the_same_sign_of_a": "8 of 8", "same_strongest_shell": true, "mean_change_in_the_largest_principal_value_percent": 3}, "r²SCAN": {"overlap_of_the_atoms'_spins": 0.97, "shells_with_the_same_sign_of_a": "8 of 8", "same_strongest_shell": true, "mean_change_in_the_largest_principal_value_percent": 11}, "PBEsol": {"overlap_of_the_atoms'_spins": 0.92, "shells_with_the_same_sign_of_a": "8 of 8", "same_strongest_shell": true, "mean_change_in_the_largest_principal_value_percent": 16}}, "host_crystal": {"space_group": "Pca2_1", "primitive_cell_Å": ["0.0000 5.0301 0.0000", "0.0000 0.0000 5.0588", "5.2461 0.0000 0.0000"], "supercell_matrix": [[-2, 1, -1], [1, -2, -1], [-1, -2, 1]], "nearest_image_Å": 12.4}, "run_times": ["a rough start in PBEsol or PBEsol+U, an HSE06 relaxation, and the couplings in HSE06 and then in the three other methods, in VASP (145 atoms): 7,224 s on 16 vCPUs (AMD EPYC)."]}